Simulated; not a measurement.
{"formula": "Sr4IrGa", "space_group": "C2/c", "property": "Mössbauer parameters", "of": {"nucleus": "193Ir"}, "method": {"name": "r²SCAN", "program": "dft", "known_error": "These runs use's own PAW data, which differ from the ground state's."}, "notes": ["Spin–orbit coupling is left out, which can move the gradients at and beside Ir. In our tests it moved some heavy elements' by next to nothing, and Bi's in Bi₂Se₃ by over half."], "structure": {"cell": {"a": 8.977, "b": 14.004, "c": 6.723, "beta": 105.13}, "sites": [["Sr", "8f", 0.108, 0.1663, 0.0349], ["Sr", "8f", 0.2081, 0.4294, 0.4179], ["Ir", "4e", 0, 0.0012, 0.25], ["Ga", "4e", 0, 0.6367, 0.25]], "relaxed_in": "r²SCAN", "starting_structure": "a guess, made by putting other elements into a known structure and scaling its cell"}, "values": {"sites": {"Ir": {"isomer_shift_mm_per_s": 1.82, "quadrupole_splitting_mm_per_s": -4.08, "Vzz_1e21_V_per_m2": -26.3, "asymmetry": 0.17, "Vzz_axis": "along c (towards a neighbouring Ir)"}}}, "ground_state": {"method": "r²SCAN", "program": "dft", "energy_above_hull_meV_per_atom": 92, "magnetic_order": "none"}, "notes_on_the_results": {"notes": ["The parameters are for atoms at rest. Velocities are for the γ ray of 73 keV. The splitting has the sign of eQVzz, for the ground level's tabulated quadrupole moment Q of +751 mb (Stone, IAEA, INDC(NDS)-0833, 2021).", "By Löwdin's projections in the DFT code, Ir's d orbitals hold 8.32 electrons, and dxy + dx²−y² − (dxz + dyz)/2 − dz² is +0.12, with z along the axis of Vzz. These counts move charge from anions to cations, so they compare only between sites with like neighbours, and to about 0.03 electron. A positive imbalance makes Vzz more positive, but uneven p orbitals, which aren't counted, often outweigh it.", "The isomer shift is against Ir metal, from the density at the nucleus by a straight line that is fitted to the measured shifts of 7 sites. So few sites make the known error itself unsure, and five of them are complex ions, which we calculated in salts of our own choice."]}, "run_times": {"this_property": ["r²SCAN single point with electric field gradients (12 atoms, 480 k-points): 1.7 min on 4 vCPUs (Intel Xeon).", "r²SCAN single point with electric field gradients on a coarser k-mesh as a check (12 atoms, 252 k-points): 2.9 min on 4 vCPUs (Intel Xeon).", "r²SCAN single point (12 atoms, 252 k-points): 22 s on 16 vCPUs (AMD EPYC).", "Together these used 24 vCPU-minutes."]}}